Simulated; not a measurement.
{"formula": "Pb2Bi2Se5", "space_group": "P-3m1", "property": "spin–orbit splittings at the band edges", "method": {"name": "r²SCAN with spin–orbit coupling", "program": "dft", "known_error": "In our tests on 11 semiconductors with no atom heavier than tellurium, r²SCAN's split-off energies were typically 5% under the measured ones (in Carrier and Wei, arXiv:cond-mat/0403409), while its gaps are usually too narrow, and its spin splittings have had only one test against measurement (Sakano et al., arXiv:1205.3005)."}, "notes": ["The bands, and so the gap, were made self-consistent with spin–orbit coupling, with no atom moved.", "The crystal has an inversion, which with time reversal keeps every level twofold, so no band's spins are split.", "The remaining notes are on the crystal's structure and ground state.", "The ground state's two gaps alone don't show whether spin–orbit coupling has inverted the bands.", "Without spin–orbit coupling, the gap in r²SCAN+rVV10 of a compound of Pb, Bi or Po can be far wider than the real one, as it is in PbTe and Bi₂Te₃.", "With spin–orbit coupling a gap in r²SCAN+rVV10 is usually too narrow, unless the bands are inverted, so it needn't be nearer the real one than the gap without."], "caution": "Some of these results are doubtful; see the notes after them.", "structure": {"cell": {"a": 4.223, "c": 16.877}, "sites": [["Pb", "2d", "1/3", "2/3", 0.1089], ["Bi", "2c", 0, 0, 0.3298], ["Se", "1a", 0, 0, 0], ["Se", "2d", "1/3", "2/3", 0.4186], ["Se", "2d", "1/3", "2/3", 0.7833]], "relaxed_in": "r²SCAN+rVV10", "starting_structure": "a calculated one from the Materials Project"}, "values": {"r²SCAN_gap_without_the_coupling_eV": 0.76, "r²SCAN_gap_with_the_coupling_eV": 0.17, "valence_top_at": "Γ", "conduction_bottom_at": "Γ", "valence_spin_splitting_meV": 0, "valence_spin_splitting_coefficient_α_eV_Å": 0, "conduction_spin_splitting_meV": 0, "conduction_spin_splitting_coefficient_α_eV_Å": 0}, "ground_state": {"method": "r²SCAN+rVV10", "program": "dft", "energy_above_hull_meV_per_atom": 3, "magnetic_order": "none"}, "notes_on_the_results": {"notes": ["In so narrow a gap the coupling may have inverted the bands, which this calculation doesn't check.", "Without the coupling, neither edge is a threefold level that lies clear of the other bands, so no split-off energy is given."]}, "run_times": {"this_property": ["r²SCAN single point, 2 runs (9 atoms): 4 s (36 k-points) and 9 s (225 k-points) on 4 vCPUs.", "r²SCAN single point with band energies, 2 runs (9 atoms, 144 k-points): 18 s (bands at 5 k-points) and 26 s (bands at 95 k-points) on 4 vCPUs (Intel Xeon).", "r²SCAN+SOC single point with band energies (9 atoms, 98 k-points, with a search for the band edges over many further k-points): 11 s on 16 vCPUs (AMD EPYC).", "Together these used 6.7 vCPU-minutes."]}}